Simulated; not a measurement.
{"material": "amorphous SiO₂/largely crystalline HfO₂ with an oxide layer of 50% Dy and 50% Gd", "family": "dipole layers between amorphous silica and largely crystalline hafnia", "design": {"dopant": "Dy", "codopant": "Gd", "share": 50}, "added_cations_1e14_per_cm2": {"Dy": 3.63, "Gd": 3.63}, "method": "Learned potentials made this structure. NEP89 quenched the two films, and PET-MAD relaxed them, and then, with every mass set to 25 u, melted the middle of the stack at 5000 K, held it at 3200 K for 4.5 ps, cooled it to 1400 K in 9 ps and then to 100 K, and relaxed it. r²SCAN in VASP at 420 eV (PAW, Γ point, dipole correction) then relaxed it for up to 12 steps, towards 0.12 eV/Å. Atoms tagged 0 stayed where the potentials put them, and those tagged 2 moved as one body. A threshold shift is the vacuum step of a blank, which is the same stack with a layer of HfO₂, less this stack's. The learned potential is poor for open 4f shells, so it melted Y in place of Dy, and only the DFT relaxation tells the two apart. There Dy is trivalent, with its 4f electrons held in the core, so their levels are left out of the gap. The learned potential is poor for open 4f shells, so it melted Y in place of Gd, and only the DFT relaxation tells the two apart. There Gd is trivalent, with its 4f electrons held in the core, so their levels are left out of the gap. Our DFT code has no PAW file of Eu, Gd or Yb with 4f in the core, so VASP calculated these cells. The undoped ones are our DFT code's.", "check_against_measurements": "This method missed its check: for six elements, differences between mean shifts were 0.32 V off, where 0.25 was allowed and predicting no change gives 0.44. That supports a large change's direction, and not its size. The other quantities are unchecked. Measured with Dy alone, in other stacks: about −0.25 V from a 1 nm cap, of which an unknown share reached the interface (Van Elshocht et al., Journal of Vacuum Science and Technology B 27, 209, 2009). Measured with Gd alone, in other stacks: about −0.35 V from a cap of unknown dose, though +0.11 V without the gate's silicon overlayer (Caraveo-Frescas et al., Applied Physics Letters, 2012).", "limits": "There is no silicon channel, gate metal or fixed charge, and the layer was put at the interface by hand. The potentials have no explicit long-range electrostatics. PET-MAD's energies favour large dipoles more than r²SCAN's do, so it probably exaggerates differences between layers. The slab's free faces can set its gap. The melt's height is fixed by an assumed volume for each oxide, which the added thickness mostly repeats.", "note": "This is one small glass. Its step scatters from glass to glass by 0.6 to 1.2 V, depending on the layer, so only the mean of many is a prediction. A state's shares are of its weight inside VASP's PAW spheres, and another division would give other shares.", "caution": "Some of these results are doubtful; see the notes after them.", "zero_of_the_shifts": "The blank only adds HfO₂ to HfO₂, which should shift nothing, yet its vacuum step lies 0.26 ± 0.05 V from that of the stack with no layer, for an unknown cause. So the zero of these shifts is unsure by about that much, and those from the blank were mostly more negative than the measured ones.", "threshold_shift_of_all_cells_V": {"mean": -0.397, "standard_error": 0.07, "cells": 128, "mean_from_the_stack_with_no_layer": -0.133}, "r2SCAN": {"vacuum_step_hafnia_less_silica_eV": -1.208, "slab_gap_eV": 3.909, "highest_filled_state_shares": {"Si": 0.0, "O": 0.86, "Hf": 0.03, "Dy": 0.06, "Gd": 0.05}, "lowest_empty_state_shares": {"Si": 0.02, "O": 0.2, "Hf": 0.77, "Dy": 0.01, "Gd": 0.01}, "threshold_shift_V": -0.705, "largest_force_left_eV_per_angstrom": 0.33, "dopants": {"Dy": {"effective_coordination_number": 5.17, "oxygen_bond_angstrom": 2.264, "share_of_its_oxygens_on_Si": 0.47, "share_of_its_oxygens_on_Hf": 0.63}, "Gd": {"effective_coordination_number": 4.99, "oxygen_bond_angstrom": 2.263, "share_of_its_oxygens_on_Si": 0.53, "share_of_its_oxygens_on_Hf": 0.59}}, "Si_O_Si_bridges": 38, "oxygens_on_one_Si": 20, "O_O_bonds": 0}, "structure_from_the_learned_potentials": {"cell_angstrom": [10.5, 10.5, 29.0], "elements": "Si Si O O O O Si Si O Si Si Si O O Si O O O O O Si Si Si O Si Si O O Si Si O Si O O O O O Si Si O O O O O O O O O O O Si O Si O O O Si O O O Si O O O O O O O O Si Si O O O O O O O O Hf Hf O Hf Hf O O Hf O O Hf Hf O O O Hf O O O O O O O Hf O O Hf Hf Hf Hf O O Hf Hf O O O Hf Hf O O O O O O Hf O O Hf Hf O O O O Hf O O Hf O O O Hf O Hf O O O O Dy Dy Gd Gd O Gd O O O Gd O O O O O Dy Dy", "tags": "01010001011101111101010101100000111011110001101110110101101000011001101012222211222222211221121212121111111222211221222111212212121221111122111111111111111111111111", "positions_angstrom": [[0.085, 1.847, 6.163], [0.973, 8.014, 9.098], [5.733, 1.923, 8.826], [1.701, 3.648, 11.3], [9.48, 2.924, 5.532], [9.494, 8.159, 6.103], [8.336, 3.964, 6.159], [5.299, 6.87, 14.831], [6.788, 7.422, 5.873], [2.976, 2.658, 11.306], [6.926, 1.551, 9.855], [2.154, 7.806, 19.901], [6.843, 3.628, 5.584], [3.104, 6.824, 11.549], [4.555, 6.754, 10.772], [7.653, 9.757, 15.271], [4.918, 5.262, 10.38], [9.289, 0.348, 11.83], [8.656, 5.58, 6.054], [7.897, 8.665, 12.297], [0.212, 9.227, 6.454], [0.21, 4.226, 11.267], [4.4, 2.756, 8.43], [9.931, 3.626, 12.592], [8.275, 7.118, 6.535], [8.859, 7.351, 9.534], [1.149, 8.378, 10.682], [4.267, 8.167, 5.092], [3.259, 9.254, 5.842], [3.869, 7.798, 8.21], [1.657, 8.867, 5.731], [5.261, 3.991, 5.845], [3.937, 7.101, 15.771], [8.102, 6.547, 10.714], [2.9, 9.394, 20.209], [4.216, 2.88, 5.22], [4.983, 5.503, 13.991], [5.387, 1.162, 16.283], [7.371, 7.136, 12.091], [3.617, 2.883, 9.824], [1.594, 2.156, 5.614], [10.28, 0.24, 5.967], [2.362, 7.375, 8.638], [4.665, 7.885, 9.597], [5.751, 8.281, 14.126], [8.092, 7.309, 8.155], [8.383, 1.538, 9.139], [2.42, 1.188, 11.698], [4.046, 3.246, 12.434], [3.715, 9.208, 7.412], [6.311, 9.8, 14.368], [8.95, 8.913, 9.965], [5.203, 6.975, 5.771], [7.565, 6.081, 13.259], [8.313, 3.641, 7.739], [6.952, 0.057, 10.542], [8.277, 9.781, 11.14], [0.012, 2.103, 7.764], [10.339, 6.851, 9.104], [4.516, 6.73, 7.21], [3.172, 1.799, 5.891], [5.078, 5.465, 5.145], [3.427, 1.845, 7.502], [0.519, 5.848, 11.483], [9.918, 3.667, 9.903], [3.462, 0.288, 5.334], [4.916, 3.97, 7.457], [10.412, 6.965, 16.141], [7.026, 2.619, 11.101], [9.313, 2.744, 8.633], [1.512, 7.146, 11.742], [0.502, 9.185, 8.072], [2.314, 2.304, 18.035], [4.332, 4.328, 22.096], [1.856, 2.572, 23.853], [4.664, 6.077, 23.907], [9.914, 2.57, 23.908], [1.856, 6.075, 23.854], [6.723, 2.018, 16.124], [0.138, 3.454, 14.606], [3.222, 9.574, 22.38], [7.104, 9.576, 23.852], [5.81, 7.823, 23.482], [0.558, 4.32, 23.483], [4.332, 0.825, 22.096], [1.804, 7.825, 21.895], [0.557, 7.821, 23.482], [7.012, 3.28, 13.709], [8.461, 7.672, 18.178], [0.56, 0.821, 23.483], [8.472, 9.573, 22.38], [0.248, 2.07, 16.35], [5.748, 8.092, 17.956], [9.584, 0.822, 22.095], [4.206, 3.058, 18.031], [7.055, 7.821, 21.895], [2.673, 10.356, 17.806], [1.856, 9.573, 23.853], [0.204, 0.558, 19.349], [7.106, 6.076, 23.855], [9.268, 4.368, 15.71], [0.69, 8.093, 19.304], [7.152, 4.331, 19.736], [5.717, 2.808, 19.349], [8.09, 0.469, 18.303], [9.698, 9.425, 18.772], [1.969, 4.353, 19.814], [3.221, 6.077, 22.381], [5.807, 0.824, 23.483], [4.664, 9.574, 23.907], [7.102, 2.573, 23.852], [7.046, 7.728, 19.686], [1.944, 1.102, 16.178], [9.915, 6.071, 23.905], [1.804, 4.324, 21.897], [7.738, 4.499, 17.867], [8.471, 2.571, 22.381], [8.472, 6.072, 22.38], [4.662, 2.577, 23.908], [3.362, 4.824, 18.439], [1.625, 4.808, 14.77], [5.784, 5.958, 19.368], [9.582, 4.32, 22.096], [8.106, 2.571, 20.276], [3.222, 2.576, 22.38], [7.054, 0.823, 21.896], [0.28, 4.433, 19.028], [5.807, 4.325, 23.484], [7.988, 1.828, 12.829], [7.052, 4.325, 21.897], [1.627, 9.984, 15.008], [1.804, 0.826, 21.895], [9.583, 7.823, 22.093], [4.382, 9.405, 18.546], [8.297, 9.368, 20.271], [3.241, 7.637, 18.522], [6.868, 0.986, 19.707], [2.518, 6.243, 20.359], [4.333, 7.826, 22.094], [9.914, 9.571, 23.907], [2.035, 0.849, 19.558], [8.219, 6.063, 20.255], [4.706, 6.288, 17.672], [5.713, 9.704, 19.976], [5.225, 0.768, 17.882], [2.993, 2.591, 20.286], [4.004, 2.071, 16.064], [0.948, 0.393, 13.008], [3.479, 3.834, 14.479], [1.698, 7.688, 15.236], [5.985, 4.478, 12.095], [6.468, 6.523, 15.96], [7.072, 4.312, 15.63], [4.968, 4.397, 16.663], [5.766, 7.172, 11.785], [6.631, 0.417, 13.258], [9.644, 5.527, 17.69], [5.127, 10.381, 15.36], [9.507, 1.576, 14.147], [1.262, 7.839, 13.177], [1.858, 2.129, 14.342], [9.828, 9.613, 16.805], [8.499, 7.941, 15.989], [8.825, 0.985, 16.291]]}, "structure_after_r2SCAN": {"cell_angstrom": [10.5, 10.5, 29.0], "elements": "Si Si O O O O Si Si O Si Si Si O O Si O O O O O Si Si Si O Si Si O O Si Si O Si O O O O O Si Si O O O O O O O O O O O Si O Si O O O Si O O O Si O O O O O O O O Si Si O O O O O O O O Hf Hf O Hf Hf O O Hf O O Hf Hf O O O Hf O O O O O O O Hf O O Hf Hf Hf Hf O O Hf Hf O O O Hf Hf O O O O O O Hf O O Hf Hf O O O O Hf O O Hf O O O Hf O Hf O O O O Dy Dy Gd Gd O Gd O O O Gd O O O O O Dy Dy", "tags": "01010001011101111101010101100000111011110001101110110101101000011001101012222211222222211221121212121111111222211221222111212212121221111122111111111111111111111111", "positions_angstrom": [[0.085, 1.847, 6.163], [0.968, 8.007, 9.096], [5.733, 1.923, 8.826], [1.592, 3.571, 11.068], [9.48, 2.924, 5.532], [9.494, 8.159, 6.103], [8.336, 3.964, 6.159], [4.933, 6.801, 14.709], [6.788, 7.422, 5.873], [2.797, 2.538, 11.234], [6.921, 1.487, 9.773], [1.698, 7.73, 19.676], [6.843, 3.628, 5.584], [3.117, 6.916, 11.632], [4.475, 6.74, 10.734], [7.309, 9.645, 15.029], [4.595, 5.27, 10.163], [9.014, 0.364, 11.797], [8.656, 5.58, 6.054], [7.571, 8.706, 12.146], [0.212, 9.227, 6.454], [0.162, 4.262, 11.213], [4.4, 2.756, 8.43], [9.925, 3.738, 12.568], [8.275, 7.118, 6.535], [8.867, 7.305, 9.546], [1.139, 8.376, 10.674], [4.267, 8.167, 5.092], [3.259, 9.254, 5.842], [3.869, 7.798, 8.21], [1.657, 8.867, 5.731], [5.261, 3.991, 5.845], [3.572, 6.978, 15.636], [8.197, 6.518, 10.808], [2.442, 9.307, 20.022], [4.216, 2.88, 5.22], [4.793, 5.396, 13.882], [5.011, 1.064, 16.149], [7.367, 7.099, 12.138], [3.687, 2.785, 9.88], [1.594, 2.156, 5.614], [10.28, 0.24, 5.967], [2.362, 7.375, 8.638], [4.667, 7.92, 9.618], [5.31, 8.197, 13.929], [8.092, 7.309, 8.155], [8.401, 1.516, 9.128], [2.194, 1.093, 11.586], [3.753, 3.13, 12.457], [3.715, 9.208, 7.412], [5.901, 9.699, 14.227], [8.96, 8.873, 9.972], [5.203, 6.975, 5.771], [7.735, 6.552, 13.59], [8.313, 3.641, 7.739], [6.827, -0.033, 10.344], [8.126, 9.746, 11.028], [0.012, 2.103, 7.764], [10.343, 6.83, 9.084], [4.516, 6.73, 7.21], [3.172, 1.799, 5.891], [5.078, 5.465, 5.145], [3.427, 1.845, 7.502], [0.585, 5.845, 11.426], [9.819, 3.72, 9.879], [3.462, 0.288, 5.334], [4.916, 3.97, 7.457], [10.076, 6.944, 16.077], [6.915, 2.509, 11.051], [9.313, 2.744, 8.633], [1.498, 7.168, 11.76], [0.502, 9.185, 8.072], [1.916, 2.242, 17.888], [3.871, 4.263, 21.916], [1.394, 2.507, 23.674], [4.203, 6.012, 23.728], [9.453, 2.505, 23.729], [1.394, 6.01, 23.675], [6.348, 1.9, 15.891], [-0.195, 3.501, 14.576], [2.76, 9.509, 22.201], [6.643, 9.511, 23.673], [5.348, 7.758, 23.303], [0.096, 4.254, 23.304], [3.87, 0.76, 21.917], [1.343, 7.76, 21.716], [0.096, 7.756, 23.303], [6.807, 3.331, 13.515], [7.978, 7.657, 17.961], [0.099, 0.755, 23.304], [8.011, 9.508, 22.201], [-0.143, 2.034, 16.231], [5.282, 8.003, 17.864], [9.123, 0.757, 21.916], [3.802, 2.974, 17.912], [6.593, 7.756, 21.716], [2.278, 10.31, 17.636], [1.394, 9.508, 23.674], [-0.207, 0.426, 19.143], [6.645, 6.011, 23.676], [8.903, 4.401, 15.636], [0.212, 7.979, 19.108], [6.722, 4.248, 19.581], [5.305, 2.74, 19.212], [7.68, 0.381, 18.11], [9.227, 9.325, 18.531], [1.561, 4.287, 19.663], [2.759, 6.012, 22.202], [5.346, 0.758, 23.304], [4.202, 9.508, 23.728], [6.641, 2.508, 23.673], [6.625, 7.661, 19.496], [1.563, 1.113, 16.054], [9.454, 6.006, 23.726], [1.343, 4.259, 21.718], [7.341, 4.407, 17.748], [8.01, 2.506, 22.202], [8.01, 6.006, 22.201], [4.2, 2.512, 23.729], [2.98, 4.742, 18.317], [1.315, 4.741, 14.856], [5.378, 5.868, 19.209], [9.121, 4.254, 21.917], [7.671, 2.484, 20.118], [2.76, 2.511, 22.201], [6.593, 0.758, 21.717], [-0.126, 4.336, 18.918], [5.345, 4.26, 23.305], [7.568, 1.677, 12.831], [6.59, 4.26, 21.718], [1.237, 10.045, 14.857], [1.343, 0.761, 21.716], [9.121, 7.757, 21.914], [3.96, 9.353, 18.398], [7.847, 9.314, 20.092], [2.767, 7.581, 18.293], [6.47, 0.898, 19.532], [2.097, 6.19, 20.182], [3.872, 7.76, 21.915], [9.453, 9.506, 23.728], [1.591, 0.77, 19.396], [7.802, 6.002, 20.068], [4.268, 6.206, 17.549], [5.254, 9.674, 19.834], [4.857, 0.711, 17.758], [2.555, 2.519, 20.126], [3.64, 1.985, 15.942], [0.652, 0.509, 12.919], [3.16, 3.838, 14.484], [1.373, 7.783, 15.298], [5.557, 4.238, 11.836], [6.081, 6.507, 15.868], [6.706, 4.271, 15.508], [4.56, 4.317, 16.543], [5.808, 6.738, 11.743], [6.101, 0.37, 13.13], [9.231, 5.587, 17.666], [4.76, 10.221, 15.31], [9.145, 1.62, 14.035], [1.143, 7.785, 13.193], [1.517, 2.151, 14.248], [9.478, 9.536, 16.593], [8.139, 7.727, 15.568], [8.477, 0.883, 16.125]]}, "notes_on_the_results": {"known_limit": "Where our DFT code holds a lanthanide's 4f shell in the core, it uses pslibrary's PAW files with an added f projector. That projector was set by agreement with VASP, so a repeat in VASP isn't wholly independent. "}, "run_times": ["melt and quench of 2 cells with the learned potential PET-MAD, 64 runs (164 atoms): 2,118 to 5,476 s each on 4 vCPUs (AMD EPYC, Intel Xeon).", "r²SCAN relaxation in VASP, 128 runs (164 atoms): 1,031 to 5,583 s each on 16 vCPUs (AMD EPYC, Intel Xeon).", "HSE06 single point in VASP, 4 runs (164 atoms): 1,487 to 2,239 s each on 16 vCPUs (AMD EPYC)."]}